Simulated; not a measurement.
{"formula": "Mg2InSn2", "space_group": "P4/mbm", "property": "plasma frequency and Fermi velocity", "method": {"name": "r²SCAN", "program": "The DFT code and BoltzTraP2 26.3.1", "known_error": "In our tests on 28 metals, its plasma frequencies missed the measured ones by 13% in the median and were mostly too high, most of all in the magnets Fe and FeSn, at 1.7 and 2.6 times the measured."}, "notes": ["BoltzTraP2 interpolated the bands from 3762 irreducible k-points. The sums over the Fermi surface are at 300 K, without spin–orbit coupling. The plasma frequency is Drude's, unscreened. All electrons are taken to have one mean free path λ, which isn't calculated. Correlations that make electrons heavier are left out.", "The remaining notes are on the crystal's structure and ground state.", "r²SCAN puts grey tin, the reference for Sn, about 0.1 eV per atom too far below white tin, the metal (against the real difference in Mehl et al., arXiv:2010.07168). So a metal's formation energy can be about 0.1 eV too high for each Sn atom, as our fit to measured intermetallics also finds, with a wide scatter. That changes its energy above the hull only where elemental Sn is a competing phase."], "caution": "The crystal's structure or ground state is in some doubt; see the notes after the results.", "values": {"plasma_frequency_eV": 5.89, "rms_fermi_velocity_1e5_m_per_s": 9.72, "resistivity_times_mean_free_path_1e-16_ohm_m2": 14.8, "lowest_plasma_frequency_eV": 4.46, "highest_plasma_frequency_eV": 8.01, "resistivity_times_mean_free_path_along_best_axis_1e-16_ohm_m2": 8.79, "resistivity_times_mean_free_path_along_worst_axis_1e-16_ohm_m2": 22.5}, "structure": {"cell": {"a": 8.868, "c": 3.19}, "sites": [["Mg", "4g", 0.1307, 0.6307, 0], ["In", "2a", 0, 0, 0], ["Sn", "4h", 0.3339, 0.8339, 0.5]], "relaxed_in": "r²SCAN", "starting_structure": "a calculated one from the Alexandria database"}, "ground_state": {"method": "r²SCAN", "program": "dft", "energy_above_hull_meV_per_atom": 137, "magnetic_order": "none"}, "notes_on_the_results": {"notes": ["The plasma frequency is 4.46 eV in the ab plane and 8.01 along c, with a root mean square of 5.89. On their own k-mesh, these sums have 0.35 states per eV and atom at the Fermi level.", "The resistivity times λ is 22.5 × 10⁻¹⁶ Ω m² in the ab plane and 8.79 along c, with a harmonic mean of 14.8.", "The remaining notes are on the crystal's structure and ground state.", "Another structure of this formula, one from Alexandria in space group P4/mbm too but with its atoms arranged differently, lies 48 meV per atom below the crystal."]}, "run_times": {"this_property": ["r²SCAN single point with band energies (10 atoms, 192 k-points, bands at 45 k-points): 10 s on 4 vCPUs (AMD EPYC).", "r²SCAN single point with band energies, 11 runs (10 atoms, 192 k-points): from 8 s (bands at 105 k-points) to 45 s (bands at 1,881 k-points) on 16 vCPUs, summing to 3.9 min.", "BoltzTraP2, band interpolation and Boltzmann transport, 5 runs (10 atoms): from 9 s (6 bands, 45 irreducible k-points) to 22 s (7 bands, 567 irreducible k-points) on 4 vCPUs (Intel Xeon), summing to 73 s.", "BoltzTraP2, band interpolation and Boltzmann transport (10 atoms, 7 bands, 3,762 irreducible k-points): 81 s on 32 vCPUs (AMD EPYC).", "Together these used 1.9 vCPU-hours."]}}